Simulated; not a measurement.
{"formula": "SrAg3Co4O12", "space_group": "Im-3", "property": "optical response and colour of a metal", "method": {"name": "r²SCAN+U (U = 2.3 eV on Co)", "program": "dft", "known_error": "In our tests on 21 metals, its reflectance near 633 nm missed the measured one by 4 percentage points in the median, but by 19 to 28 in copper, TiN and AuAl₂, and in an earlier test by 38 in VN."}, "notes": ["The spectrum is that of independent particles, without local fields or spin–orbit coupling. The free electrons' damping isn't calculated, but taken as 0.1 eV. The transitions between bands are smeared by 0.1 eV, and their lifetimes, which would smooth peaks and dips, are left out.", "A reflectance is a flat surface's at normal incidence, and the colour is that of its mirror reflection in daylight. They and ε are means over polarisations. The film is free-standing and has that mean ε, and the sunlight is AM1.5G. The sphere is far smaller than the wavelength, and a value for a range is a mean over photon energy. The dip is the lowest clear local minimum from 390 to 750 nm, and its place is only rough.", "These are the figures of the magnetic order that is given, and can change much with that order. The plasma energy and colour can be far off if the moments are false.", "The lowest plasmon is taken as the first energy at which ε₁ rises through zero with an ε₂ under 2, or under 5 if that zero is sharp.", "The remaining notes are on the crystal's structure and ground state.", "r²SCAN+U can choose the wrong magnetic order, or give one to a crystal that really has none."], "caution": "The crystal's structure or ground state is in some doubt; see the notes after the results.", "values": {"unscreened_plasma_energy_of_free_electrons_eV": 2.9, "lowest_plasmon_eV": null, "interband_onset_eV": null, "reflectance_percent": {"450 nm": 34, "550 nm": 41, "633 nm": 33, "650 nm": 32}, "permittivity_at_633_nm": {"ε1": 7.3, "ε2": 8.0}, "dip_in_reflectance": {"wavelength_nm": 500, "reflectance_percent": 33}, "interband_ε2": {"0.5 eV": 11, "0.75 eV": 14, "1 eV": 12, "1.25 eV": 8.5, "1.5 eV": 6.7, "2 eV": 8.4, "3 eV": 9.7, "5 eV": 3.4}, "colour_CIELAB": {"L*": 67, "a*": -4, "b*": 4, "C*": 6}, "sunlight_absorbed_by_an_opaque_piece_percent": 62, "daylight_through_a_10_nm_film_percent": 40, "absorption_of_a_small_sphere_in_water_um2_per_um3": {"400 to 700 nm": 16, "700 to 1350 nm": 10}, "mean_interband_ε2_from_800_to_2500_nm": 11}, "structure": {"cell": {"a": 7.423}, "sites": [["Ag", "6b", 0, 0.5, 0.5], ["Sr", "2a", 0, 0, 0], ["Co", "8c", 0.25, 0.25, 0.25], ["O", "24g", 0, 0.186, 0.3014]], "relaxed_in": "r²SCAN+U (U = 2.3 eV on Co)", "starting_structure": "a calculated one from the Open Quantum Materials Database"}, "ground_state": {"method": "r²SCAN+U", "program": "dft", "energy_above_hull_meV_per_atom": 71, "magnetic_order": "ferromagnetic"}, "notes_on_the_results": {"notes": ["The mean ε₁ first rises through zero at 0.95 eV, but with an ε₂ of 13 that is too damped to count as a plasmon. The mean ε has no plasmon up to 24 eV.", "Up to 8 eV, the mean ε₂ of the transitions between bands has local peaks of 14 at 0.7 eV, 12 at 2.2 eV and 2.0 at 7.1 eV. It is already over 1 at 0.3 eV, the lowest energy that is looked at, so no onset is given.", "Between 0.5 and 5 eV, a small sphere of it in water absorbs with its most prominent peak at 1.31 eV, where its cross-section for each volume is 12 μm² per μm³ and ε is 1.8 + 8.3i. By 5 eV that cross-section has risen further, to 91. The sphere's plasmon needs ε₁ near −3.5 and a small ε₂.", "The remaining notes are on the crystal's structure and ground state.", "The Co ions lie on a symmetry axis and, by a rough count from the net moment, may have their d level partly filled, and no run started from a Jahn–Teller distortion that alternates from ion to ion. So r²SCAN+U could have missed a gap that needs such a distortion, or an order of the orbitals or charges.", "The crystal comes out as a metal with its U, which suits insulators: a U favours moments, and an order of charges or orbitals that would open a gap can be missed."]}, "run_times": {"this_property": ["r²SCAN+U single point with independent-particle optics (20 atoms, 8×8×8 k-mesh, 203 bands, k·p interpolation between the k-points, spin-polarised): 68 s on 16 vCPUs (Intel Xeon)."]}}